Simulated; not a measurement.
{"formula": "BaPtRhO6", "space_group": "P312", "property": "orbital make-up of the electronic states", "method": {"name": "r²SCAN, with Löwdin's projections of the states", "program": "our DFT code", "known_error": "In our tests on 61 crystals, our DFT code and VASP agreed within 0.05 eV on a centre and 1 point on a share nine times in ten, but another choice of orbitals often changes a share by 10 to 60% of itself, and typically moves a centre by 0.1 eV, or by 0.3 for an early metal's d and 0.7 for a metal's p."}, "notes": ["Our DFT code projects the states on free atoms' orbitals, made orthogonal by Löwdin's method, and our own script averages over energy, so counts and shares are approximate.", "A shell's centre is the mean energy of the middle 80% of its filled states, over all its element's atoms, and its marks are the means around their 10% and 90% points. Its count includes its share of the bonds, so a formally empty shell has one too.", "What a shell has below the lowest energy that is counted, as in the 2s bands of N, O and F, is left out, so its count can be short.", "Energies are from the valence-band top, and states are counted down to −12 eV, or −17 for Ba 5p. A shell may have gaps between its marks, so its centre is a mean and needn't be a level. Weight in a distant band can pull a mark far out, and the centre too.", "The shares of the highest filled and the lowest empty state are means over any states that are degenerate with them. Those within 0.3 eV can differ, since a flatter band nearby can outweigh that state.", "The rest of the states lies in shells that aren't named, such as most elements' outer s, or in no orbital, as between the atoms. Most metals' empty p shells aren't projected on, so their neighbours' counts and shares take in part of that weight.", "The empty d shell of Ba is projected on for the shares, and not for the counts.", "The d shell of Ba is wide enough to take in part of the neighbours' states, so its weight in the filled states can be too high.", "These states are calculated without spin–orbit coupling, which would split Ba 5p and Pt 5d, and could mix or swap the make-up of the band edges.", "The remaining notes are on the crystal's structure and ground state.", "The ground state's two gaps alone don't show whether spin–orbit coupling has inverted the bands.", "The magnetic orders were compared without spin–orbit coupling, which is strong on Rh, and can change which is lowest.", "r²SCAN can choose the wrong magnetic order, or give one to a crystal that really has none."], "caution": "The crystal's structure or ground state is in some doubt; see the notes after the results.", "values": {"filled_shells": {"Ba 5p": {"electrons_per_atom": 5.9, "centre_eV": -11.18, "lower_mark_eV": -11.3, "upper_mark_eV": -9.9}, "Pt 5d": {"electrons_per_atom": 7.3, "centre_eV": -4.57, "lower_mark_eV": -7.0, "upper_mark_eV": -0.7}, "Rh 4d": {"electrons_per_atom": 6.7, "centre_eV": -4.32, "lower_mark_eV": -6.9, "upper_mark_eV": -0.9}, "O 2p": {"electrons_per_atom": 4.9, "centre_eV": -3.5, "lower_mark_eV": -6.6, "upper_mark_eV": -1.0}}, "shares_within_0.3_eV_of_the_valence_band_top_percent": {"O 2p": 59, "Pt 5d": 20, "Rh 4d": 16, "Ba 5d": 1, "the rest": 3}, "shares_within_0.3_eV_of_the_conduction_band_bottom_percent": {"O 2p": 50, "Rh 4d": 35, "Pt 5d": 11, "Ba 5d": 2, "the rest": 3}, "shares_of_the_highest_filled_state_percent": {"O 2p": 60, "Rh 4d": 26, "Pt 5d": 12, "Ba 5d": 1, "the rest": 2}, "shares_of_the_lowest_empty_state_percent": {"O 2p": 44, "Rh 4d": 33, "Pt 5d": 13, "Ba 5d": 5, "the rest": 5}}, "structure": {"cell": {"a": 5.234, "c": 5.748}, "sites": [["Ba", "1a", 0, 0, 0], ["Pt", "1d", "1/3", "2/3", 0.5], ["Rh", "1f", "2/3", "1/3", 0.5], ["O", "6l", 0.3768, 0.004, 0.3139]], "relaxed_in": "r²SCAN", "starting_structure": "a calculated one from the Alexandria database"}, "ground_state": {"method": "r²SCAN", "program": "our DFT code", "energy_above_hull_meV_per_atom": 53, "magnetic_order": "antiferromagnetic", "kind_of_order_is_decided_in_this_method": false}, "notes_on_the_results": {"notes": ["The highest energy at which Ba 5p holds most of the states is −10.96 eV, and the next band begins 3.65 eV above that.", "The remaining notes are on the crystal's structure and ground state.", "The magnetic order is undecided, since the lowest states are too close to rank with confidence.", "The Rh ions lie on a symmetry axis and, by a rough count from the net moment, may have their d level partly filled, and no run started from a Jahn–Teller distortion that alternates from ion to ion. So r²SCAN could have missed a gap that needs such a distortion, or an order of the orbitals or charges.", "Without a U, the gap in r²SCAN of a compound with moments on an open d shell can be several times too narrow."]}, "run_times": {"this_property": ["Our DFT code, r²SCAN single point with density of states, 2 runs (18 atoms, 192 k-points, 720-point k-mesh for the density of states, spin-polarised): 42 to 72 s each on 16 vCPUs (AMD EPYC).", "Of these, the runs added for the analysis of the shells (methods run: r²SCAN) used 11 vCPU-minutes.", "Of these, the runs added for the analysis of the band edges (methods run: r²SCAN) used 19 vCPU-minutes.", "A calculation may also rest on runs that weren't added for it."]}}